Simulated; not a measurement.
{"formula": "V2CrFe", "space_group": "P4/mmm", "property": "relaxed structure and formation energy", "method": {"name": "r²SCAN", "program": "dft", "known_error": "On magnetic metals in our tests, it missed measured formation enthalpies by 0.08 eV per atom and volumes by 2% on average. Its competing phases and elements may have used any of our builds. Put on one zero, their energies agreed within 0.13 meV per atom in nine of ten, but about one magnetic run in fifty ended in another state."}, "notes": ["A learned potential took the relaxation's first steps, and DFT finished it. No distortion of lower symmetry was looked for, except any that an order of spins or orbitals brings, so the crystal may be unstable against one.", "The hull is built from a list of measured and predicted phases of these elements, in the same method. Most of those were relaxed by a learned potential and then loosely by DFT, which in a few left the potential's cell as it was.", "In our tests the cohesive energies of 22 transition metals missed by 0.4 eV per atom on average, and a compound carries its elements' errors in proportion.", "The states at the Fermi level are averaged over about 0.1 eV.", "The formation energy is relative to bcc V, antiferromagnetic bcc Cr and ferromagnetic bcc Fe.", "r²SCAN puts the magnetic metals Cr, Fe and Co too low in energy beside many of their compounds, so one that has been made can seem unstable, most of all where that element is among its competing phases. In our tests, the formation energies of CoSb, Co₂P, Zr₂Co, HfCo₂, FeGe, FeSi and Cr₃Si lay about 0.1 to 0.2 eV per atom above measured ones, but those of Pt's alloys with Cr or Fe (CrPt₃, FePt, FePt₃ and Fe₃Pt) lay about as far below.", "r²SCAN can give a metal moments that are too large, or that the real one lacks, and can choose the wrong order."], "values": {"formation_energy_eV_per_atom": -0.076, "energy_above_hull_meV_per_atom": 0, "cohesive_energy_eV_per_atom": 4.45, "band_gap_eV": 0.0, "states_at_fermi_level_per_eV_per_atom": 0.55, "unenhanced_sommerfeld_coefficient_mJ_per_K2_per_mol_of_atoms": 1.31, "density_g_per_cm3": 6.87, "volume_Å3_per_atom": 12.67, "magnetic_order": "ferrimagnetic", "kind_of_order_is_decided_in_this_method": true, "net_moment_μB_per_formula_unit": 0.53, "dimensions_of_bonding": 3, "is_polar": false, "nearest_neighbours_Å": {"V–Cr": 2.54, "V–Fe": 2.54}, "neighbours": {"V": "4 Cr at 2.54 Å, 4 Fe at 2.54 Å and 6 V (4 at 2.92 and 2 at 2.96 Å)", "Cr": "8 V at 2.54 Å, 4 Fe at 2.92 Å and 2 Cr at 2.96 Å", "Fe": "8 V at 2.54 Å, 4 Cr at 2.92 Å and 2 Fe at 2.96 Å"}, "lowest_mixture_of_other_formulas": [{"formula": "V3Cr2Fe", "space_group": "P4/mmm", "share_of_atoms": 0.75, "formation_energy_eV_per_atom": -0.057, "structure_is_from": "Alexandria"}, {"formula": "VFe2", "space_group": "I4/mmm", "share_of_atoms": 0.15, "formation_energy_eV_per_atom": -0.127, "structure_is_by_analogy": true}, {"formula": "V3Fe", "space_group": "P4/mmm", "share_of_atoms": 0.1, "formation_energy_eV_per_atom": -0.085, "structure_is_by_analogy": true}], "energy_above_that_mixture_meV_per_atom": -6}, "structure": {"cell": {"a": 4.136, "c": 2.962}, "sites": [["V", "2e", 0, 0.5, 0.5], ["Cr", "1a", 0, 0, 0], ["Fe", "1c", 0.5, 0.5, 0]], "relaxed_in": "r²SCAN", "before_relaxation": {"source": "a calculated one from the Open Quantum Materials Database", "space_group": "P4/mmm", "cell": {"a": 4.058, "c": 2.865}, "sites": [["V", "2e", 0, 0.5, 0.5], ["Cr", "1a", 0, 0, 0], ["Fe", "1c", 0.5, 0.5, 0]]}}, "notes_on_the_results": {"notes": ["Another structure of this formula, one from the Materials Project in space group Fm-3m, lies 13 meV per atom above the crystal."]}, "run_times": {"relaxation_and_ground_state": ["The learned potential PET-OMat, first guess at the structure, which DFT may not use (4 atoms): 8 s on 4 vCPUs (AMD EPYC).", "r²SCAN single point, 2 runs (4 atoms, spin-polarised): 11 s (180 k-points) and 23 s (784 k-points, light settings) on 4 vCPUs (AMD EPYC).", "r²SCAN relaxation, 2 runs (4 atoms, 784 k-points): 12 s (5 steps) and 18 s (spin-polarised, 7 steps) on 4 vCPUs (AMD EPYC).", "r²SCAN relaxation, 2 runs (4 atoms): 8 s (4,096 k-points, 4 steps) and 16 s (4,312 k-points, spin-polarised, 5 steps) on 16 vCPUs (AMD EPYC).", "r²SCAN single point, 19 runs (light settings): from 5 s (4 atoms, 882 k-points) to 23 s (4 atoms, 784 k-points, spin-polarised) on 4 vCPUs (AMD EPYC), summing to 4.4 min.", "r²SCAN single point (8 atoms, 8×8×8 k-mesh, spin-polarised, light settings): 10 s on 16 vCPUs (AMD EPYC).", "r²SCAN relaxation, 2 runs (8 atoms, 392 k-points, spin-polarised, 6 steps): 88 s to 1.7 min each on 16 vCPUs (AMD EPYC).", "r²SCAN single point with band energies (4 atoms, 4,312 k-points, bands at 375 k-points, spin-polarised): 12 s on 16 vCPUs (AMD EPYC).", "Together these used 86 vCPU-minutes."]}}